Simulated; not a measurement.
{"formula": "Rh2PtGe", "space_group": "Cmcm", "property": "plasma frequency and Fermi velocity", "method": {"name": "r²SCAN", "program": "The DFT code and BoltzTraP2 26.3.1", "known_error": "In our tests on 28 metals, its plasma frequencies missed the measured ones by 13% in the median and were mostly too high, most of all in the magnets Fe and FeSn, at 1.7 and 2.6 times the measured."}, "notes": ["BoltzTraP2 interpolated the bands from 783 irreducible k-points. The sums over the Fermi surface are at 300 K, without spin–orbit coupling. The plasma frequency is Drude's, unscreened. All electrons are taken to have one mean free path λ, which isn't calculated. Correlations that make electrons heavier are left out.", "These are the figures of the magnetic order that is given, and can change much with that order.", "The remaining notes are on the crystal's structure and ground state.", "The magnetic orders were compared without spin–orbit coupling, which is strong on Rh, and can change which is lowest."], "caution": "The crystal's structure or ground state is in some doubt; see the notes after the results.", "structure": {"cell": {"a": 2.862, "b": 10.93, "c": 7.364}, "sites": [["Rh", "8f", 0, 0.1352, 0.0525], ["Pt", "4c", 0, 0.4682, 0.25], ["Ge", "4c", 0, 0.7664, 0.25]], "relaxed_in": "r²SCAN", "starting_structure": "a calculated one from the Alexandria database"}, "values": {"plasma_frequency_eV": 4.57, "rms_fermi_velocity_1e5_m_per_s": 3.88, "resistivity_times_mean_free_path_1e-16_ohm_m2": 9.96, "lowest_plasma_frequency_eV": 2.99, "highest_plasma_frequency_eV": 5.97, "resistivity_times_mean_free_path_along_best_axis_1e-16_ohm_m2": 5.87, "resistivity_times_mean_free_path_along_worst_axis_1e-16_ohm_m2": 22.5, "spin_polarisation_of_current_percent": 11}, "ground_state": {"method": "r²SCAN", "program": "dft", "energy_above_hull_meV_per_atom": 98, "magnetic_order": "ferromagnetic"}, "notes_on_the_results": {"notes": ["The plasma frequency is 5.97 eV along a, 4.24 along c and 2.99 along b, with a root mean square of 4.57.", "The resistivity times λ is 5.87 × 10⁻¹⁶ Ω m² along a, 11.6 along c and 22.5 along b, with a harmonic mean of 9.96.", "The mean plasma frequency is 3.40 eV for the majority spin and 3.04 eV for the minority spin, which add in squares. In these sums the two spins have 0.30 and 0.47 states per eV and atom, with root-mean-square velocities of 4.64 and 3.31 × 10⁵ m/s. With one relaxation time, the current's spin polarisation is 11%, in favour of the majority spin.", "The remaining notes are on the crystal's structure and ground state.", "DFT often gives a metal weak moments that the real one lacks, so this one's may not be real."]}, "run_times": {"this_property": ["r²SCAN single point with band energies, 6 runs (8 atoms, 864 k-points, spin-polarised): from 21 s (bands at 144 k-points) to 46 s (bands at 327 k-points) on 16 vCPUs, summing to 2.9 min.", "BoltzTraP2, band interpolation and Boltzmann transport, 3 runs (8 atoms, 20 bands): from 8 s (144 irreducible k-points) to 13 s (783 irreducible k-points) on 4 vCPUs (AMD EPYC), summing to 30 s.", "Together these used 48 vCPU-minutes."]}}